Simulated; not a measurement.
{"formula": "SrV(AsO4)2", "space_group": "C2/m", "property": "band gap and magnetic moments under pressure", "method": {"name": "r²SCAN+U (U = 1 eV on V), from cells of slightly less and more volume with the shape and atoms relaxed, at 0 K", "program": "dft", "known_error": "In our tests of r²SCAN on nine mostly stiff crystals without moments, the gap's dE/d ln V was on average 1.0 eV from the measured one and its dE/dP 7 meV per GPa, though a soft crystal's error per GPa can be many times that, and those tests say nothing of a magnet's slopes."}, "notes": ["The remaining notes are on the crystal's structure and ground state.", "r²SCAN+U can choose the wrong magnetic order, or give one to a crystal that really has none.", "A U can give moments to a compound with one d electron that really has none, as it does the metal SrVO₃, and VO₂, whose ions really pair."], "caution": "Some of these results are doubtful; see the notes after them.", "structure": {"cell": {"a": 8.063, "b": 5.452, "c": 7.413, "beta": 94.12}, "sites": [["Sr", "2a", 0, 0, 0], ["V", "2c", 0, 0, 0.5], ["As", "4i", 0.3719, 0, 0.713], ["O", "4i", 0.2291, 0, 0.5327], ["O", "4i", 0.3031, 0, 0.9177], ["O", "8j", -0.0104, 0.2435, 0.6944]], "relaxed_in": "r²SCAN+U (U = 1 eV on V)", "starting_structure": "a calculated one from the Open Quantum Materials Database"}, "values": {"gap_slope_with_pressure_meV_per_GPa": -9.3, "gap_slope_with_log_volume_eV": 0.53, "least_direct_gap_slope_with_log_volume_eV": 0.23, "log_moment_slope_with_log_volume": 0.19, "hydrostatic_bulk_modulus_GPa": 56.6}, "ground_state": {"method": "r²SCAN+U", "program": "dft", "energy_above_hull_meV_per_atom": 30, "band_gap_eV": 1.51, "magnetic_order": "antiferromagnetic"}, "notes_on_the_results": {"notes": ["With 2% less and more volume (steps of 0.02 in ln V), and the shape and atoms relaxed, in the same magnetic order, the pressure changes by +1.19 and −1.08 GPa, which is a bulk modulus of 56.6 GPa. Each 1% of volume changes a by 0.50%, b by 0.08% and c by 0.39%, and the angles too.", "The r²SCAN+U gap changes by −11 meV when squeezed and by +11 meV when stretched, so dE/d ln V is 0.53 eV and dE/dP is −9.3 meV per GPa.", "The least direct gap changes by −5 meV when squeezed and by +4 meV when stretched, so its dE/d ln V is 0.23 eV and its dE/dP is −4.1 meV per GPa.", "The integral of the spin density's size, which is 0.10 μB per atom, changes by −0.38% when squeezed and by +0.39% when stretched, so d ln m/d ln V is 0.19.", "A slope of under 1 eV in the volume is within the method's error, so even its sign is unsure."]}, "run_times": {"this_property": ["r²SCAN+U relaxation in a fixed cell, 9 runs (24 atoms, 112 k-points, spin-polarised): from 25 s (2 steps) to 2.6 min (6 steps) on 16 vCPUs, summing to 14 min.", "r²SCAN+U single point with band energies, 3 runs (24 atoms, 112 k-points, spin-polarised): from 36 s (bands at 86 k-points) to 72 s (bands at 83 k-points) on 16 vCPUs, summing to 2.8 min.", "Together these used 4.4 vCPU-hours."]}}